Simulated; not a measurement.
{"material": "amorphous Ge₁₆Se₆₄Te₂₀", "family": "infrared chalcogenide glasses", "design": {"base": "Se", "second": "Te", "second_percent": 20, "third": "Ge", "third_percent": 16, "fourth": null, "fourth_percent": 0}, "nominal_atomic_percent": {"Ge": 16.0, "Se": 64.0, "Te": 20.0}, "method": "A learned potential (a NEP) cooled 6 melts of about 100 atoms (starting temperature 1200 K) at 0.7 K/ps, under 0.3 GPa, and another, PET-MAD, annealed them. r²SCAN+rVV10 then relaxed each glass's atoms and volume at 0 K. The melts were cooled under a load, which was chosen to bring six trial glasses near their measured densities. So fast a quench leaves more disorder than a real glass has, and the composition may really crystallise or unmix. VASP then calculated the cells in r²SCAN+rVV10 at one k-point, without spin. A cell counts as relaxed if no force is over 0.15 eV/Å. A learned potential proposes how the ions follow a strain or a field, and directions in which it slides are pinned. That can leave one cell's modulus a fifth too high. The moduli are Voigt's averages, an upper bound. Neighbours are counted within 0.4 Å of the sum of their covalent radii but not across four-membered rings, and their means are over the atoms. The mean bond length averages each kind of bond's median. The formation energy is from the elements' crystals and molecules, whose runs had their own cutoff and k-meshes, with no correction. The electrons' responses are plain r²SCAN's. The spectrum is of independent electrons on a finer mesh, with the empty bands raised by HSE06's shift. Tauc's line is fitted where α is 100,000 to 400,000 per cm. The index is at 1550 nm, from that spectrum alone. The index leaves out the defects' absorption, below the Tauc gap or under 0.25 eV in r²SCAN. A nearly gapless cell's index can be a fifth from the others'.", "check_against_measurements": {"summary": "Against measurements on chalcogenide films and glasses, this method's mean error, and its root-mean-square error in a change, were: density 3% low and 4% (32 cases, and 1 with no value); Young's modulus 14% low and 20% (32 cases); index 7% high and 11% (18 cases); dielectric constant κ 4% high and 24% (8 cases, and 2 with no value); Tauc gap 22% low and 29% (27 cases). Over amorphous materials of all sorts, they were 1% high and 2% for 50 bond lengths, and 1% high and 13% for 53 coordination numbers. Between like materials the Tauc gap did no better than predicting no change. There were too few cases to judge dielectric constant κ. No formation energy or thermal conductivity was compared.", "properties": {"density": {"bar": "met", "least_change_taken_as_resolved": "10%"}, "Young's modulus": {"bar": "missed, with an error in a change of 20%, against a bar of 13% and 44% for predicting no change", "least_change_taken_as_resolved": "22%"}, "refractive index": {"bar": "missed, with an error in a change of 11%, against a bar of 3.5% and 22% for predicting no change", "least_change_taken_as_resolved": "13%"}, "mean bond length": {"bar": "missed, with an error in a change of 2.7% among films, against a bar of 2% and 22% for predicting no change", "least_change_taken_as_resolved": "4%"}, "mean coordination number": {"bar": "missed, with an error in a change of 13% (15% among films), against a bar of 10% and 69% for predicting no change", "least_change_taken_as_resolved": "17%"}}, "failed": {"Tauc gap, between like materials": "an error in a change of 29%, against a bar of 9% and 24% for predicting no change"}}, "remarks": ["Tauc's line is fitted to the cells' mean r²SCAN spectrum of independent electrons, raised by that much, where α is 100,000 to 400,000 cm⁻¹."], "density_g_per_cm3": {"mean": 4.55, "standard_error": 0.01, "cells": 6}, "youngs_modulus_gpa": {"mean": 14.491, "standard_error": 0.398, "cells": 6}, "refractive_index": {"mean": 2.884, "standard_error": 0.012, "cells": 4}, "static_dielectric_constant": {"mean": 12.383, "standard_error": 1.491, "cells": 2}, "tauc_gap_ev": {"mean": 1.23, "standard_error": 0.018, "cells": 4}, "mean_coordination": {"mean": 2.353, "standard_error": 0.007, "cells": 6}, "mean_bond_length_angstrom": {"mean": 2.452, "standard_error": 0.002, "cells": 6}, "formation_energy_ev_per_atom": {"mean": -0.051, "standard_error": 0.001, "cells": 6}, "reuss_lower_bound_on_youngs_modulus_gpa": 13.026, "neighbours": {"Ge": {"Se": {"number": 3.906, "median_distance_angstrom": 2.384}, "Te": {"number": 0.094, "median_distance_angstrom": 2.624}}, "Se": {"Ge": {"number": 0.977, "median_distance_angstrom": 2.384}, "Se": {"number": 0.552, "median_distance_angstrom": 2.365}, "Te": {"number": 0.469, "median_distance_angstrom": 2.568}}, "Te": {"Ge": {"number": 0.075, "median_distance_angstrom": 2.624}, "Se": {"number": 1.5, "median_distance_angstrom": 2.568}, "Te": {"number": 0.6, "median_distance_angstrom": 2.783}}}, "spectrum": {"note": "Near and below the gap it includes the defect states that so fast a quench leaves.", "photon_energy_ev": [0.2, 0.7, 1.2, 1.7, 2.2, 2.7, 3.2, 3.7, 4.2], "epsilon_2": [0.0, 1.557, 0.603, 1.834, 5.343, 7.505, 8.812, 8.351, 7.1]}, "notes_on_the_results": {"remarks": ["Cell 1 gave no response to a field. Its gap in r²SCAN is under 0.25 eV, which is too narrow for a finite field.", "Cell 4 gave no response to a field. Its gap in r²SCAN is under 0.25 eV, which is too narrow for a finite field.", "HSE06's highest filled and lowest empty levels at Γ, which may be a defect's, lie 0.15, 1.46, 1.11, 0.21 eV apart in the cells. It puts the six levels on each side of the gap 0.47 eV further apart, on average, than r²SCAN does.", "The cells' own indices are 2.887, 2.849, 2.899, 2.901, and those cells' mean density is 4.564 g/cm³."]}, "run_times": ["melt and quench on a learned NEP in LAMMPS, and an anneal on PET-MAD-S 1.6, 6 runs (100 atoms): 767 to 1,535 s each on 4 vCPUs (AMD EPYC, Intel Xeon).", "r²SCAN+rVV10 relaxation in VASP, 6 runs (100 atoms): 934 to 1,643 s each on 16 vCPUs (AMD EPYC).", "r²SCAN response to a field in VASP, with no result, 2 runs: 140 to 226 s each on 16 vCPUs (AMD EPYC).", "r²SCAN+rVV10 elastic constants in VASP, 6 runs (100 atoms): 1,007 to 2,092 s each on 16 vCPUs (AMD EPYC, Intel Xeon).", "HSE06 levels in VASP, 4 runs (100 atoms): 164 to 2,286 s each on 16 vCPUs (AMD EPYC, Intel Xeon).", "r²SCAN optical spectrum in VASP, 4 runs (100 atoms): 897 to 1,235 s each on 16 vCPUs (AMD EPYC).", "r²SCAN response to a field in VASP, 2 runs (100 atoms): 1,912 to 2,075 s each on 16 vCPUs (AMD EPYC).", "r²SCAN+rVV10 force constants in VASP, 2 runs (100 atoms): 409 to 508 s each on 16 vCPUs (AMD EPYC)."]}